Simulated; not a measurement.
{"property": "capture of carriers at a defect's level", "host": "silicon", "formula": "Si", "space_group": "Fd-3m", "defect": "a vacancy of Si next to an interstitial Li", "symbol": "v_Si–Li_i", "level": "(0/-1)", "series": ["Capture at the levels of v_Si–Li_i in silicon", "Capture at the (0/-1) level of v_Si in silicon, alone and with a neighbouring defect", "Capture at the (0/-1) level of Li_i in silicon, alone and with a neighbouring defect"], "method": "Every value is calculated by DFT, and not measured, in our plane-wave PAW DFT code. Each is under its method's name: the screened hybrid HSE06; DD-r²SCAN, which is r²SCAN with a share of 1/ε∞ = 0.089 of unscreened exact exchange; the middle-range hybrid HISS; or plain r²SCAN, whose gap is too narrow. The cell has 216 sites, on r²SCAN's lattice, with a shifted 2×2×2 k-mesh and smooth cutoffs centred on 300 eV (HSE06, DD-r²SCAN, HISS and r²SCAN). Each charge's start came from a search of many sites, shapes and spins in r²SCAN and HSE06, on an earlier build. HSE06 relaxed those starts. To find two states that a downhill path joins, one charge's structure is then given the other charge and relaxed. Each method relaxed both states at those spins, and followed each along the line through the minima, with closed shells kept unpolarised. Lower electronic states were searched for at both minima's structures, and not at the other points. The points take a looser SCF tolerance than the default, which moved a test's energy by under 0.2 meV. Where the carrier leaves its orbital on the defect, the difference of the two curves is extended as a straight line. Levels have Kumagai and Oba's correction (Phys. Rev. B 89, 195205), and count from that method's own band edges. Cross-sections follow Alkauskas, Yan and Van de Walle (Phys. Rev. B 90, 075202), on each method's anharmonic curves. All take HSE06's electron–phonon coupling with the bands within 26 meV of the edge, uncorrected for the cell's charge, and a point charge's Sommerfeld factor at HSE06's harmonic mean mass. That analysis is by our own code. There is no spin–orbit coupling, dispersion term, vibrational entropy or narrowing of the gap by vibrations.", "lab_check": {"result": "This kind missed most of the marks that were set before it was compared with measurements. Only its levels passed. The figures are HSE06's, mostly for Si, Ge and GaN, and no gate oxide or silicon nitride was checked.", "levels": "Passed in HSE06 and DD-r²SCAN, and missed in the other two. 55 of 57 were found, and missed by 0.13 eV on average (10% of the gap), and by up to 0.67. DD-r²SCAN's missed by 0.13, HISS's by 0.18 and r²SCAN's by 0.28. Differences within a host missed by 0.14 eV, which is 90% of their mean size, though those over 0.2 eV had the right sign in 93% of pairs. The only three in oxides (Ga₂O₃ and ZnO) were all about 0.4 eV too shallow (34 to 71% of their depth). HSE06's gaps of GaN and AlN are 8% too narrow, and the other hybrids' 5 to 16% too wide. Oxides' gaps may be further off.", "relaxation_energies": "Missed. 20 were too large by 0.17 eV on average (53% of the measured mean), as an offset and not a factor, and the other hybrids' were larger still. In GaN about 0.07 eV of that comes from how the measured ones are defined. Changes within a host were good to 28%, and those over 0.1 eV had the right sign in 96% of pairs. Ten phonon energies were 37% too low, largely as they leave out the ions beyond the cell.", "light": "Missed. All 16 energies were too low, by 0.45 eV on average (17%; DD-r²SCAN's missed by 12% and HISS's by 11%) and by up to 1.3 in ZnO, though changes over 0.2 eV within a host all had the right sign. Ten widths in GaN were within 11% on average, but their order was unreliable.", "cross_sections": "Missed badly. 30 of 44 got a value. The 16 that release under three times their relaxation energy were off by a median factor of 10, and by up to 10⁵. The other 14 were off by a median factor of about 6,000, and by up to 10¹⁰ or more, nearly all too low, as were all 7 at attractive centres.", "barriers": "Missed. The cross-sections' own had a value for only 11, which missed by 0.02 eV on average, or as much as their size. Of the 16 classical barriers on the curves, 8 were under 0.1 eV, and the rest were 0.12 to 2.3 eV. So a high barrier or a small cross-section here doesn't show that the real capture is slow."}, "known_error": "A random sample, of 69 levels of 25 defects, was repeated in HSE06 in a cell about twice as large, at one k-point. In gaps over 2 eV the levels moved by 0.3% of the gap on average, the relaxation energies by 1.5% of their mean and the barriers by 5% of theirs. In narrower gaps those were 1.3%, 7% and 27%, the last mostly in a few cases. Cross-sections typically moved under twofold, but at worst by over 10⁵ (in Ge). By the later, fuller set of those repeats, about one in nine distances between the minima, and one in seven Huang–Rhys factors, moved by 10% or more. Searching 26 crossings in all coordinates changed their barriers by about 20% of their mean, and lowered 5 by over 0.1 eV. In a small cell, VASP's HSE06 repeated 172 sums of the two relaxation energies to 0.3% of their mean in the wider gaps, and to 0.5% in the narrower. In one more it ended in another electronic state, and was 55% higher. A barrier that rests on an extended curve is rough. Searching 61 defects again, with three times the random moves, found a lower state at 7 of their 183 stable charges (4%).", "definitions": "Q is the mass-weighted distance along the straight line from the higher charge's minimum (x = 0) to the lower's (x = 1). A charge's relaxation energy is its energy at the other's structure above its own minimum. Its phonon energy is from the cell's curvature along Q about that minimum, and its Huang–Rhys factor counts the phonons in its relaxation. A barrier on the curves is the least classical energy at which the two states meet, with the carrier at its band's edge. Tunnelling or a crossing off the line can make a real activation energy far lower, and a repulsive centre's field adds to it. Marcus's is (released − λ)²/4λ, for the mean relaxation energy λ, where the two are within twofold. A capture is inverted if it releases more than the final charge's relaxation energy. Light's energies are vertical ones, between the level and that band's edge. They're given where they lie in the gap and both charges keep the carrier on the defect, and don't show that it glows. A width is at half height, for a Gaussian. It takes one vibration along the line for all those in the cell, and so is narrower than they would give wherever soft and stiff ones both take part. A cross-section is for direct capture by many phonons alone, into one final structure, and is the coefficient over √(3kT/m), with the density-of-states mass. It leaves out capture through excited or hydrogen-like states, other vibrations, Auger capture and light, so a real one can be far larger. The carrier is taken to be in its band, though many oxides trap holes by themselves. A host's atom between the sites, with an empty site beside it, has sometimes just swung aside by about 1 Å, with its bonds whole. A small v is a vacancy.", "notes_with_values_in_HSE06_unless_they_name_another_method": ["Some of these results are doubtful; see the notes after them."], "band_gap_eV": {"HSE06": 1.14, "DD-r²SCAN": 1.15, "HISS": 1.42, "r²SCAN": 0.77}, "level_above_valence_band_eV": {"HSE06": 0.69, "DD-r²SCAN": 0.69, "HISS": 0.9, "r²SCAN": 0.5}, "distance_between_the_minima_u½Å": {"HSE06": 1.94, "DD-r²SCAN": 2.53, "HISS": 1.96, "r²SCAN": 1.63}, "longest_move_of_an_atom_Å": {"HSE06": 0.2, "DD-r²SCAN": 0.24, "HISS": 0.2, "r²SCAN": 0.16}, "states": [{"charge": 0, "net_spin_μB": 3, "structure_in_HSE06": "One Li lies on a 4-fold site of Si, with 4 Si at 2.51 Å.", "relaxation_energy_eV": {"HSE06": 0.17, "DD-r²SCAN": 0.16, "HISS": 0.19, "r²SCAN": 0.13}, "phonon_energy_meV": {"HSE06": 19, "DD-r²SCAN": 15, "HISS": 19, "r²SCAN": 20}, "Huang_Rhys_factor": {"HSE06": 9.0, "DD-r²SCAN": 10.0, "HISS": 9.9, "r²SCAN": 6.7}}, {"charge": -1, "net_spin_μB": 2, "structure_in_HSE06": "One Li lies on a 4-fold site of Si, with 4 Si at 2.39 to 2.51 Å.", "relaxation_energy_eV": {"HSE06": 0.18, "DD-r²SCAN": 0.17, "HISS": 0.23, "r²SCAN": 0.08}, "phonon_energy_meV": {"HSE06": 22, "DD-r²SCAN": 18, "HISS": 24, "r²SCAN": 22}, "Huang_Rhys_factor": {"HSE06": 8.3, "DD-r²SCAN": 9.6, "HISS": 9.5, "r²SCAN": 3.7}}], "electron_capture": {"reaction": "v_Si–Li_i(0) + e⁻ → v_Si–Li_i(-1)", "centre": "neutral", "energy_released_eV": {"HSE06": 0.45, "DD-r²SCAN": 0.46, "HISS": 0.51, "r²SCAN": 0.28}, "barrier_rests_on_an_extended_curve_in": "HSE06, DD-r²SCAN, HISS and r²SCAN", "barrier_on_the_curves_eV": {"HSE06": 0.09, "DD-r²SCAN": 0.1, "HISS": 0.08}, "Marcus's_barrier_eV": {"HSE06": 0.11, "DD-r²SCAN": 0.13, "HISS": 0.11, "r²SCAN": 0.07}, "emitted_light_eV": {"HSE06": 0.27, "DD-r²SCAN": 0.29, "HISS": 0.29, "r²SCAN": 0.2}, "its_width_at_0_K_eV": {"HISS": 0.16, "r²SCAN": 0.05}, "absorbed_light_that_frees_the_carrier_eV": {"HSE06": 0.62, "DD-r²SCAN": 0.62, "HISS": 0.71, "r²SCAN": 0.41}, "direct_multiphonon_cross_section_at_300_K_cm²": {"HSE06": 1.8e-16, "DD-r²SCAN": 1.9e-16, "HISS": 1.8e-16, "r²SCAN": 8.1e-19}, "its_range_among_the_hybrids_in_decades": 0.0, "in_HSE06": {"coupling_eV_per_u½Å": 0.0071, "coupling_taken_at": "v_Si–Li_i(-1)", "Sommerfeld_factor_at_300_K": 1.0, "coefficient_at_300_K_cm³_per_s": 3.8e-09, "cross_section_cm²": {"150 K": 4.5e-17, "450 K": 3.2e-16}, "its_activation_energy_near_300_K_eV": 0.04}}, "hole_capture": {"reaction": "v_Si–Li_i(-1) + h⁺ → v_Si–Li_i(0)", "centre": "attractive", "energy_released_eV": {"HSE06": 0.69, "DD-r²SCAN": 0.69, "HISS": 0.9, "r²SCAN": 0.5}, "barrier_rests_on_an_extended_curve_in": "HSE06, DD-r²SCAN, HISS and r²SCAN", "barrier_on_the_curves_eV": {"HSE06": 0.66, "DD-r²SCAN": 1.06, "HISS": 1.25, "r²SCAN": 0.3}, "Marcus's_barrier_eV": {"HSE06": 0.38, "DD-r²SCAN": 0.41, "HISS": 0.58, "r²SCAN": 0.35}, "emitted_light_eV": {"HSE06": 0.52, "DD-r²SCAN": 0.53, "HISS": 0.71, "r²SCAN": 0.36}, "its_width_at_0_K_eV": {"HSE06": 0.13, "DD-r²SCAN": 0.11, "HISS": 0.15, "r²SCAN": 0.12}, "absorbed_light_that_frees_the_carrier_eV": {"HSE06": 0.87, "DD-r²SCAN": 0.86, "HISS": 1.13, "r²SCAN": 0.58}, "doubts_on_the_cross_section": "In HSE06 the capture releases over three times its relaxation energy, where one vibration gives far too little, and other routes usually take over. An attractive centre often captures much faster through its hydrogen-like states.", "direct_multiphonon_cross_section_at_300_K_cm²": {"HSE06": 6.6e-20, "DD-r²SCAN": 5.8e-23, "HISS": 1.8e-23, "r²SCAN": 6.7e-17}, "its_range_among_the_hybrids_in_decades": 3.6, "in_HSE06": {"coupling_eV_per_u½Å": 0.034, "coupling_taken_at": "v_Si–Li_i(-1)", "Sommerfeld_factor_at_300_K": 6.9, "coefficient_at_300_K_cm³_per_s": 1e-12, "cross_section_cm²": {"150 K": 9.2e-22, "450 K": 1.2e-18}, "its_activation_energy_near_300_K_eV": 0.18}}, "agreement_between_methods": {"the_level_lies": {"in the gap's upper half": "HSE06, DD-r²SCAN, HISS and r²SCAN"}, "the_electron's_capture_is": {"inverted": "HSE06, DD-r²SCAN, HISS and r²SCAN"}, "the_hole's_capture_is": {"inverted": "HSE06, DD-r²SCAN, HISS and r²SCAN"}, "range_of_λ_among_the_hybrids_as_percent_of_its_mean": 24}, "atoms_in_HSE06": {"orbital_that_takes_the_carrier": "By Löwdin's projections at x = 0.5 and one k-point, which can make like atoms differ, it has 34% on Si2 (mostly p) and 24% on Si1 (mostly p), and 7% on the half of the atoms that is furthest from the defect.", "bonds_and_near_distances_that_change_most_Å_from_0_to_-1": ["Si2–Li1 2.508 → 2.388", "Si1–Li1 2.506 → 2.388", "Si9–Si7 2.357 → 2.335", "Si8–Si10 2.357 → 2.335", "Si1–Si6 2.330 → 2.344", "Si1–Si5 2.330 → 2.344"], "columns": "atom | place at x = 0, in Å from the defect's middle | move to x = 1, in Å | moments at x = 0 and 1, in μB", "nearest_atoms": ["Li1 | 0.00 0.00 0.00 | 0.10 0.01 -0.01 | 0.21 0.14", "Si1 | -1.45 -1.45 1.45 | 0.16 0.08 -0.08 | 0.39 0.09", "Si2 | -1.43 1.45 -1.46 | 0.15 -0.07 0.07 | 0.38 0.09", "Si3 | 1.46 1.45 1.44 | 0.03 0.04 0.04 | 0.38 0.43", "Si4 | 1.46 -1.44 -1.45 | 0.03 -0.04 -0.04 | 0.38 0.43", "Si5 | -2.73 0.01 2.73 | 0.04 -0.06 -0.04 | 0.04 0.02", "Si6 | -2.73 -2.73 -0.02 | 0.04 0.04 0.06 | 0.04 0.02", "Si7 | 0.02 -2.73 2.73 | -0.05 -0.01 0.01 | 0.04 0.00", "Si8 | 0.01 2.74 -2.75 | -0.05 0.01 -0.01 | 0.04 0.00", "Si9 | -1.35 -4.09 4.09 | 0.00 -0.02 0.02 | 0.03 0.00", "Si10 | -1.35 4.10 -4.11 | 0.00 0.02 -0.02 | 0.03 0.00"]}, "curves_in_HSE06": {"columns": "x | Q in u½Å | the cell's energy in eV above its own minimum, of v_Si–Li_i(0) | of v_Si–Li_i(-1). Brackets mark a point that the curve leaves out, as one charge's electrons are changing their state there or before it, and a dash one that wasn't obtained.", "points": ["-4.06 | -7.88 | 2.598 | –", "-2.94 | -5.70 | 1.382 | –", "-1.95 | -3.79 | 0.611 | –", "-0.94 | -1.82 | 0.137 | (0.284)", "0.00 | 0.00 | 0.000 | (0.178)", "0.25 | 0.49 | 0.010 | 0.107", "0.50 | 0.97 | 0.040 | 0.049", "0.75 | 1.46 | 0.092 | 0.013", "1.00 | 1.94 | 0.168 | 0.000", "1.83 | 3.56 | 0.608 | 0.162", "2.58 | 5.01 | (1.256) | 0.626", "3.31 | 6.42 | – | 1.419", "4.05 | 7.86 | – | 2.613"]}, "host_crystal": {"primitive_cell_Å": ["0.0000 2.7221 -2.7221", "-2.7221 -2.7221 0.0000", "0.0000 2.7221 2.7221"], "supercell_matrix": [[-3, -6, -3], [-3, 0, 3], [-3, 0, -3]], "nearest_image_Å": 16.3, "means_over_directions_in_HSE06": {"optical_permittivity": 11.22, "static_permittivity": 11.2}, "masses_of_one_band_and_valley_in_HSE06": {"electron": {"density_of_states": 0.32, "harmonic_mean": 0.26}, "hole": {"density_of_states": 0.57, "harmonic_mean": 0.22}}}, "notes_on_the_results": {"notes_with_values_in_HSE06_unless_they_name_another_method": ["v_Si–Li_i(0) has parallel spins that are shared among several atoms, which a hybrid's single determinant may favour too much.", "In the search for starts v_Si–Li_i(0) had another spin within 0.1 eV, so its spin is undecided.", "v_Si–Li_i(-1) has parallel spins that are shared among several atoms, which a hybrid's single determinant may favour too much.", "In the search for starts v_Si–Li_i(-1) had another spin within 0.1 eV, so its spin is undecided.", "In HSE06 and DD-r²SCAN the carrier changes its orbital on the defect between the minima. The curves keep to one orbital, so barriers beyond that change are less sure."]}, "run_times": ["HSE06 relaxation and search for lower electronic states in our DFT code, 3 runs (216 atoms): 40 to 66 s each on one H200.", "HSE06 in our DFT code: both charges' relaxations, the points of both curves, and the searches for lower electronic states (216 atoms): 302 s on one H200.", "HSE06 relaxation of the perfect supercell, and band edges in the primitive cell, in our DFT code (216 atoms): 23 s on one H200.", "HSE06 electron–phonon couplings with the band edges in our DFT code (216 atoms): 270 s on one H200.", "DD-r²SCAN in our DFT code: both charges' relaxations, the points of both curves, and the searches for lower electronic states (216 atoms): 425 s on one H200.", "DD-r²SCAN relaxation of the perfect supercell, and band edges in the primitive cell, in our DFT code (216 atoms): 19 s on one H200.", "HISS in our DFT code: both charges' relaxations, the points of both curves, and the searches for lower electronic states (216 atoms): 386 s on one H200.", "HISS relaxation of the perfect supercell, and band edges in the primitive cell, in our DFT code (216 atoms): 29 s on one H100.", "r²SCAN in our DFT code: both charges' relaxations, the points of both curves, and the searches for lower electronic states (216 atoms): 2,030 s on 32 vCPUs (AMD EPYC).", "r²SCAN relaxation of the perfect supercell, and band edges in the primitive cell, in our DFT code (216 atoms): 36 s on 32 vCPUs (AMD EPYC)."]}